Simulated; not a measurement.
{"formula": "BaV6Se8", "space_group": "R-3", "property": "band gap", "method": {"name": "HSE06, without phonons or spin–orbit coupling", "program": "dft", "known_error": "In our tests on 44 magnetic insulators of 3d metals, HSE06 missed the measured gap, mostly an edge of absorption, by 0.7 eV on average, and was usually too wide."}, "notes": ["HSE06's band edges were sought on its k-mesh, at points where the ground state's bands lie at or near their edges, and where its own levels pointed to a narrower gap. So a place that symmetry doesn't fix is usually taken from those bands, and is only rough.", "HSE06 can open a false gap in a magnetic chalcogenide, pnictide or intermetallic compound of V, Cr, Fe, Co or Ni that is really a metal, or make a real gap far too wide: in one of our tests three times the measured one.", "Coordinates of k are in the reciprocal axes of the conventional cell.", "The remaining notes are on the crystal's structure and ground state.", "Without a U, r²SCAN can turn an insulating sulfide or selenide with moments into a metal, as r²SCAN did GaV₄S₈ in our tests, though most such metals had no gap in HSE06 either.", "r²SCAN can give a metal moments that are too large, or that the real one lacks, and can choose the wrong order.", "r²SCAN's large moments on V made several metals' volumes over 5% too large in our tests."], "caution": "Some of these results are doubtful; see the notes after them.", "structure": {"cell": {"a": 9.724, "c": 12.106}, "sites": [["Ba", "3a", 0, 0, 0], ["V", "18f", 0.013, 0.1815, 0.3996], ["Se", "6c", 0, 0, 0.2551], ["Se", "18f", 0.0189, 0.3762, 0.252]], "relaxed_in": "r²SCAN", "starting_structure": "a calculated one from the Alexandria database"}, "values": {"band_gap_eV": 0.28, "gap_type": "indirect", "valence_top_at": "Γ", "conduction_bottom_at": "near k = (0, 0.33, 1.17)", "least_direct_gap_eV": 0.94, "least_direct_gap_at": "Γ"}, "ground_state": {"method": "r²SCAN", "program": "dft", "energy_above_hull_meV_per_atom": 123, "band_gap_eV": 0.0, "magnetic_order": "antiferromagnetic"}, "notes_on_the_results": {"notes": ["HSE06's state is the lower of two that were found with the d or f orbitals filled differently, by 7 meV per atom."]}, "run_times": {"this_property": ["HSE06 single point with band energies (15 atoms, 54 k-points, bands at 4 k-points, spin-polarised): 5.4 min on 16 vCPUs (Intel Xeon).", "HSE06 single point with band energies, 2 runs (15 atoms, 54 k-points, spin-polarised): 4.5 min (bands at 7 k-points) and 5.6 min (bands at 4 k-points) on 32 vCPUs (Intel Xeon).", "PBEsol+U single point, 2 runs (15 atoms, 3×3×3 k-mesh, spin-polarised): 54 to 61 s each on 4 vCPUs (Intel Xeon).", "PBEsol+U search for the lowest filling of the orbitals (15 atoms, 3×3×3 k-mesh, spin-polarised, light settings): 18 min on 4 vCPUs (Intel Xeon).", "Together these used 8.1 vCPU-hours."]}}